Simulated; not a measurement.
{"material": "amorphous La₅₀Ta₅₀ oxide", "family": "optical oxide films and glasses", "design": {"base": "La", "second": "Ta", "second_percent": 50, "third": null, "third_percent": 0, "fourth": null, "fourth_percent": 0}, "nominal_atomic_percent": {"La": 16.67, "O": 66.67, "Ta": 16.67}, "method": "One cell of this glass, which learned potentials quenched from the melt and DFT then relaxed. One cell's values scatter about the glass's. Springs kept the hot anions from pairing. So fast a quench leaves more disorder than a real glass has, and the composition may really crystallise or unmix. VASP then calculated the cells in r²SCAN+rVV10 at one k-point, without spin. A cell counts as relaxed if no force is over 0.15 eV/Å. A learned potential proposes how the ions follow a strain or a field, and directions in which it slides are pinned. That can leave one cell's modulus a fifth too high. The moduli are Voigt's averages, an upper bound. Neighbours are counted within 1.32 times the cation's usual distance to its three nearest anions, and their means are over the cations. The mean bond length averages each kind of bond's median. The formation energy is from the elements' crystals and molecules, whose runs had their own cutoff and k-meshes, with no correction. The electrons' responses are plain r²SCAN's. The spectrum is of independent electrons on a finer mesh, with the empty bands raised by HSE06's shift. Tauc's line is fitted where α is 30,000 to 200,000 per cm, and no gap is given where it ends well below the cells' lowest transitions. The index is at 633 nm, from ε∞ in a finite field, with that spectrum's dispersion.", "check_against_measurements": {"summary": "Against measurements on dense films and bulk glasses of oxides and oxynitrides, this method's mean error, and its root-mean-square error in a change, were: density 1% low and 5% (45 cases); Young's modulus 18% low and 21% (29 cases); index 1% high and 3% (34 cases); dielectric constant κ 3% low and 37% (76 cases); Tauc gap 13% low and 23% (31 cases, and 1 with no value). Over amorphous materials of all sorts, they were 1% high and 2% for 50 bond lengths, and 1% high and 13% for 53 coordination numbers. No formation energy or thermal conductivity was compared.", "properties": {"density": {"bar": "met", "least_change_taken_as_resolved": "12%"}, "Young's modulus": {"bar": "missed, with an error in a change of 21% (23% among films), against a bar of 11% and 64% for predicting no change", "least_change_taken_as_resolved": "26%"}, "refractive index": {"bar": "missed, with an error in a change of 4.1% among films, against a bar of 3.5% and 19% for predicting no change", "least_change_taken_as_resolved": "7%"}, "dielectric constant κ": {"bar": "missed, with an error in a change of 37% (45% among films), against a bar of 15% and 90% for predicting no change", "least_change_taken_as_resolved": "57%"}, "Tauc gap": {"bar": "missed, with an error in a change of 23%, against a bar of 9% and 39% for predicting no change", "least_change_taken_as_resolved": "26%"}, "mean bond length": {"bar": "missed, with an error in a change of 2.7% among films, against a bar of 2% and 22% for predicting no change", "least_change_taken_as_resolved": "4%"}, "mean coordination number": {"bar": "missed, with an error in a change of 13% (15% among films), against a bar of 10% and 69% for predicting no change", "least_change_taken_as_resolved": "17%"}}}, "known_limit": "In the comparison with measurements, five of nine films with much La or Zr had a calculated κ of 1.6 to 1.8 times the measured one, though two of LaLuO₃ had a third too little. So a rise in κ that comes from adding either may not be real.", "atoms_in_the_cell": {"La": 17, "O": 68, "Ta": 17}, "density_g_per_cm3": 7.365, "youngs_modulus_gpa": 88.967, "mean_coordination": 6.559, "mean_bond_length_angstrom": 2.267, "formation_energy_ev_per_atom": -3.467, "bulk_modulus_gpa": 90.349, "shear_modulus_gpa": 33.299, "failures": [], "structure_from_the_learned_potential": {"cubic_cell_side_angstrom": 11.455, "positions_angstrom": {"La": [[6.634, 7.795, 1.561], [2.43, 7.375, 1.145], [10.411, 0.356, 6.148], [6.719, 3.514, 2.091], [1.387, 3.897, 6.214], [5.328, 11.141, 0.513], [6.136, 10.391, 7.122], [8.02, 5.762, 9.154], [7.833, 3.276, 6.381], [1.857, 0.518, 8.818], [4.392, 1.648, 4.537], [3.597, 6.806, 6.81], [7.51, 6.709, 4.995], [10.114, 9.203, 3.082], [1.606, 3.659, 1.356], [10.136, 0.921, 1.174], [0.428, 6.459, 9.041]], "O": [[11.191, 11.241, 3.967], [6.014, 5.852, 2.608], [11.115, 1.591, 8.262], [11.203, 4.338, 8.147], [2.325, 5.086, 8.241], [6.298, 1.696, 9.042], [5.063, 3.784, 3.781], [9.854, 6.933, 7.86], [4.136, 0.348, 7.871], [0.443, 2.92, 10.689], [3.019, 8.908, 5.504], [11.337, 10.055, 1.241], [4.999, 8.312, 8.006], [7.505, 5.37, 6.917], [6.018, 10.036, 9.652], [6.813, 1.536, 0.314], [10.498, 4.525, 1.85], [5.168, 4.128, 8.641], [1.144, 10.757, 6.809], [8.396, 10.527, 8.265], [8.253, 4.449, 4.109], [0.904, 1.661, 5.515], [2.94, 5.289, 5.044], [9.731, 2.503, 5.207], [9.481, 10.638, 10.887], [8.454, 8.232, 9.532], [10.902, 9.363, 8.828], [3.016, 5.409, 2.286], [10.507, 9.282, 6.198], [7.599, 8.85, 3.569], [3.744, 6.523, 9.841], [0.738, 8.537, 4.315], [0.541, 11.401, 10.631], [5.397, 9.932, 2.547], [3.513, 2.768, 6.5], [7.734, 8.466, 6.684], [2.765, 9.796, 1.979], [7.117, 4.144, 11.029], [5.966, 1.853, 6.401], [9.855, 7.093, 4.457], [5.22, 6.522, 5.167], [4.466, 8.701, 0.098], [6.404, 7.044, 10.495], [9.951, 5.202, 10.519], [7.822, 11.206, 5.329], [2.46, 2.523, 3.442], [5.207, 10.422, 4.911], [10.761, 7.743, 11.044], [0.89, 6.683, 6.066], [11.302, 2.287, 2.906], [1.374, 0.872, 1.629], [3.89, 7.746, 3.196], [3.199, 0.068, 11.012], [11.4, 4.677, 4.357], [1.8, 8.203, 7.829], [8.581, 3.351, 8.702], [6.184, 1.004, 3.073], [8.641, 11.096, 2.611], [7.249, 9.77, 0.433], [8.774, 2.542, 2.338], [0.963, 5.779, 0.077], [1.597, 9.107, 10.951], [8.973, 6.988, 1.42], [3.483, 4.067, 11.362], [3.143, 2.565, 9.114], [0.252, 6.938, 2.35], [9.314, 2.029, 10.677], [2.751, 11.288, 4.018]], "Ta": [[9.344, 8.704, 7.603], [7.483, 2.501, 10.295], [11.125, 9.534, 10.682], [4.701, 2.133, 7.851], [7.095, 10.811, 3.655], [4.307, 5.555, 3.707], [3.824, 9.58, 3.755], [1.204, 1.066, 3.755], [0.131, 6.615, 4.297], [7.904, 9.873, 10.097], [1.194, 8.988, 6.236], [1.845, 10.804, 0.636], [10.611, 3.021, 9.372], [9.866, 3.51, 3.564], [4.969, 7.981, 9.893], [10.475, 6.046, 0.735], [3.574, 4.434, 9.568]]}}, "structure_relaxed_by_dft": {"cubic_cell_side_angstrom": 11.374, "positions_angstrom": {"La": [[6.594, 7.748, 1.536], [2.444, 7.313, 1.051], [10.288, 0.349, 6.189], [6.656, 3.483, 2.054], [1.39, 3.825, 6.219], [5.269, 11.084, 0.561], [6.058, 10.382, 7.058], [7.946, 5.735, 9.102], [7.764, 3.242, 6.334], [1.805, 0.522, 8.751], [4.376, 1.619, 4.511], [3.591, 6.738, 6.752], [7.499, 6.633, 4.938], [10.103, 9.064, 3.115], [1.582, 3.584, 1.389], [10.056, 0.895, 1.171], [0.437, 6.485, 8.906]], "O": [[11.11, 11.124, 4.01], [5.975, 5.808, 2.574], [10.996, 1.608, 8.236], [11.168, 4.323, 8.084], [2.328, 5.134, 8.155], [6.215, 1.691, 8.955], [4.94, 3.742, 3.688], [9.721, 6.873, 7.787], [4.02, 0.418, 7.719], [0.462, 2.874, 10.666], [3.044, 8.846, 5.48], [11.265, 9.959, 1.245], [4.997, 8.201, 7.947], [7.428, 5.333, 6.881], [5.919, 9.989, 9.571], [6.789, 1.485, 0.293], [10.477, 4.461, 1.855], [5.106, 4.121, 8.654], [1.1, 10.685, 6.802], [8.364, 10.493, 8.154], [8.172, 4.397, 4.104], [0.931, 1.623, 5.574], [2.612, 5.544, 4.765], [9.659, 2.469, 5.204], [9.413, 10.584, 10.778], [8.347, 8.209, 9.44], [10.84, 9.253, 8.722], [3.066, 5.335, 2.097], [10.427, 9.194, 6.11], [7.583, 8.762, 3.578], [3.679, 6.468, 9.927], [0.849, 8.448, 4.271], [0.51, 11.335, 10.587], [5.411, 9.816, 2.539], [3.654, 3.018, 6.349], [7.627, 8.425, 6.586], [2.783, 9.732, 1.97], [7.029, 4.128, 10.983], [5.933, 1.773, 6.354], [9.909, 6.937, 4.401], [5.176, 6.308, 5.151], [4.454, 8.676, 0.129], [6.346, 6.987, 10.45], [9.894, 5.077, 10.444], [7.789, 11.159, 5.301], [2.406, 2.531, 3.506], [5.192, 10.355, 4.868], [10.651, 7.679, 10.966], [0.758, 6.767, 6.183], [11.197, 2.22, 2.928], [1.398, 0.86, 1.683], [3.912, 7.653, 3.147], [3.172, 0.099, 10.932], [11.341, 4.586, 4.367], [1.916, 8.208, 7.826], [8.505, 3.343, 8.641], [6.114, 0.972, 2.993], [8.615, 10.987, 2.584], [7.202, 9.718, 0.417], [8.705, 2.532, 2.311], [0.982, 5.731, 11.365], [1.587, 9.044, 10.84], [8.923, 6.901, 1.418], [3.46, 3.806, 11.279], [2.982, 2.615, 8.876], [0.308, 6.852, 2.31], [9.242, 2.038, 10.618], [2.746, 11.195, 4.003]], "Ta": [[9.235, 8.651, 7.51], [7.414, 2.503, 10.206], [11.026, 9.468, 10.586], [4.644, 2.194, 7.777], [7.072, 10.714, 3.627], [4.24, 5.528, 3.611], [3.8, 9.49, 3.728], [1.186, 1.029, 3.792], [0.319, 6.51, 4.299], [7.813, 9.864, 9.993], [1.196, 8.911, 6.228], [1.824, 10.731, 0.636], [10.534, 3.063, 9.365], [9.807, 3.48, 3.556], [4.918, 7.938, 9.839], [10.446, 5.988, 0.73], [3.498, 4.426, 9.557]]}}, "run_times": ["melt and quench on the learned potential PET-MAD-S 1.6, 4 runs (102 atoms): 7,654 to 8,829 s each on 4 vCPUs (AMD EPYC).", "r²SCAN+rVV10 relaxation in VASP, 6 runs (102 atoms): 805 to 7,633 s each on 16 vCPUs (AMD EPYC, Intel Xeon).", "r²SCAN response to a field in VASP, 4 runs (102 atoms): 2,048 to 4,645 s each on 16 vCPUs (AMD EPYC, Intel Xeon).", "r²SCAN+rVV10 force constants in VASP, 4 runs (102 atoms): 1,129 to 1,712 s each on 16 vCPUs (AMD EPYC, Intel Xeon).", "r²SCAN+rVV10 elastic constants in VASP, 6 runs (102 atoms): 863 to 3,049 s each on 16 vCPUs (AMD EPYC, Intel Xeon).", "HSE06 levels in VASP, 4 runs (102 atoms): 391 to 412 s each on 16 vCPUs (AMD EPYC, Intel Xeon).", "r²SCAN optical spectrum in VASP, 4 runs (102 atoms): 1,041 to 1,509 s each on 16 vCPUs (AMD EPYC, Intel Xeon).", "melt and quench on the learned potential PET-MAD-S 1.6 (with VASP's single points, to correct its pressure), 2 runs (102 atoms): 9,979 to 10,361 s each on 4 vCPUs (AMD EPYC)."]}